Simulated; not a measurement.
{"formula": "Na4Ce3PaSe8", "space_group": "R-3m", "property": "plasma frequency and Fermi velocity", "method": {"name": "r²SCAN+rVV10", "program": "The DFT code and BoltzTraP2 26.3.1", "known_error": "In our tests on 28 metals, its plasma frequencies missed the measured ones by 13% in the median and were mostly too high, most of all in the magnets Fe and FeSn, at 1.7 and 2.6 times the measured."}, "notes": ["BoltzTraP2 interpolated the bands from 366 irreducible k-points. The sums over the Fermi surface are at 300 K, without spin–orbit coupling, averaged over magnetic domains. The plasma frequency is Drude's, unscreened. All electrons are taken to have one mean free path λ, which isn't calculated. Correlations that make electrons heavier are left out.", "In reality an actinide's 5f bands are much changed by spin–orbit coupling and by correlation, which are left out, so these figures are only a rough guide wherever those bands reach the Fermi level.", "These are the figures of the magnetic order that is given, and can change much with that order.", "Where Ce's 4f states lie at the Fermi level, their correlation can make the real velocity and plasma frequency far lower.", "The remaining notes are on the crystal's structure and ground state.", "Few compounds of Pa have been made, so a missing competing phase is likelier than usual.", "r²SCAN leaves the 4f electron of trivalent Ce at the Fermi level, which can make an insulator a metal. A partly filled 4f shell has several states in r²SCAN, and a calculation can end in one that is up to 0.1 eV per atom above the lowest.", "A partly filled 5f shell has several states in r²SCAN, and a calculation can end in one that is up to 0.1 eV per atom above the lowest, with another gap and another ranking of the magnetic orders.", "r²SCAN+rVV10 can give a metal moments that are too large, or that the real one lacks, and can choose the wrong order."], "caution": "The crystal's structure or ground state is in some doubt; see the notes after the results.", "structure": {"cell": {"a": 8.543, "c": 20.585}, "sites": [["Na", "3a", 0, 0, 0], ["Na", "9e", 0.5, 0, 0], ["Ce", "9d", 0.5, 0, 0.5], ["Pa", "3b", 0, 0, 0.5], ["Se", "6c", 0, 0, 0.2475], ["Se", "18h", 0.163, 0.837, 0.5802]], "relaxed_in": "r²SCAN+rVV10", "starting_structure": "a calculated one from the Alexandria database"}, "values": {"plasma_frequency_eV": 0.76, "rms_fermi_velocity_1e5_m_per_s": 1.24, "resistivity_times_mean_free_path_1e-16_ohm_m2": 122, "lowest_plasma_frequency_eV": 0.73, "highest_plasma_frequency_eV": 0.83, "resistivity_times_mean_free_path_along_best_axis_1e-16_ohm_m2": 122, "resistivity_times_mean_free_path_along_worst_axis_1e-16_ohm_m2": 122, "spin_polarisation_of_current_percent": 99}, "ground_state": {"method": "r²SCAN+rVV10", "program": "dft", "energy_above_hull_meV_per_atom": 19, "magnetic_order": "ferromagnetic"}, "notes_on_the_results": {"notes": ["The plasma frequency is 0.73 eV in the ab plane and 0.83 along c, with a root mean square of 0.76.", "The mean plasma frequency is 0.76 eV for the majority spin and 0.04 eV for the minority spin, which add in squares. In these sums the two spins have 0.39 and 0.00 states per eV and atom. With one relaxation time, the current's spin polarisation is 99%, in favour of the majority spin.", "The remaining notes are on the crystal's structure and ground state.", "The ground state's moments on protactinium are the spins alone, without the orbital moments that spin–orbit coupling brings. The real moments on protactinium, and their order, may be quite different, or they may vanish.", "The ground state's Fermi level lies about 0.4 eV above a gap of about 0.3 eV, with 2 electrons between them for every 16 atoms. r²SCAN puts the filled 5f levels of protactinium too high and the empty ones too low, which can close a gap, and then makes its magnetic order unreliable.", "Spin–orbit coupling takes the ground state's density of states at the Fermi level from 0.47 to 0.61 per eV per atom."]}, "run_times": {"this_property": ["r²SCAN+rVV10 single point with band energies, with its SCF unconverged, 3 runs (16 atoms, 8×8×8 k-mesh, spin-polarised): from 13 min (bands at 57 k-points) to 18 min (bands at 150 k-points) on 16 vCPUs, summing to 46 min.", "r²SCAN+rVV10 single point with band energies, 5 runs (16 atoms, 8×8×8 k-mesh, spin-polarised): from 11 min to 48 min (both of those: bands at 320 k-points) on 16 vCPUs, summing to 2.3 h.", "r²SCAN+rVV10 single point with band energies, 4 runs (16 atoms, 8×8×8 k-mesh, spin-polarised): from 16 min (bands at 150 k-points) to 26 min (bands at 366 k-points) on 32 vCPUs (Intel Xeon), summing to 88 min.", "BoltzTraP2, band interpolation and Boltzmann transport, 3 runs (16 atoms, 16 bands): from 3 s (57 irreducible k-points) to 5 s (150 irreducible k-points) on 4 vCPUs, summing to 12 s.", "Together these used 96 vCPU-hours."]}}